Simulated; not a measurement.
{"formula": "CaSn(SO4)3", "space_group": "R3c", "property": "band gap under pressure", "method": {"name": "r²SCAN, from cells of slightly less and more volume with the shape and atoms relaxed, at 0 K", "program": "dft", "known_error": "In our tests of r²SCAN on nine mostly stiff crystals without moments, the gap's dE/d ln V was on average 1.0 eV from the measured one and its dE/dP 7 meV per GPa, though a soft crystal's error per GPa can be many times that."}, "notes": ["The slopes leave out spin–orbit coupling, which can change them.", "The remaining notes are on the crystal's structure and ground state.", "The gap in r²SCAN is typically 20 to 30% too narrow, by our tests."], "caution": "Some of these results are doubtful; see the notes after them.", "structure": {"cell": {"a": 8.771, "c": 23.347}, "sites": [["Ca", "6a", 0, 0, -0.0019], ["Sn", "6a", 0, 0, 0.2083], ["S", "18b", 0.0803, 0.3644, 0.2786], ["O", "18b", 0.101, 0.2096, 0.2628], ["O", "18b", 0.0703, 0.4294, 0.6322], ["O", "18b", 0.1308, 0.4866, 0.2315], ["O", "18b", 0.2111, 0.4408, 0.3277]], "relaxed_in": "r²SCAN", "starting_structure": "a calculated one from the Materials Project"}, "values": {"gap_slope_with_pressure_meV_per_GPa": 208, "gap_slope_with_log_volume_eV": -13.0, "least_direct_gap_slope_with_log_volume_eV": -13.0, "hydrostatic_bulk_modulus_GPa": 62.2}, "ground_state": {"method": "r²SCAN", "program": "dft", "energy_above_hull_meV_per_atom": 0, "band_gap_eV": 3.53, "band_gap_with_spin_orbit_eV": 3.53, "magnetic_order": "none"}, "notes_on_the_results": {"notes": ["With 2% less and more volume (steps of 0.02 in ln V), and the shape and atoms relaxed, the pressure changes by +1.20 and −1.29 GPa, which is a bulk modulus of 62.2 GPa. Each 1% of volume changes a by 0.56% and c by −0.11%.", "The r²SCAN gap changes by +253 meV when squeezed and by −265 meV when stretched, so dE/d ln V is −12.95 eV and dE/dP is 208.4 meV per GPa.", "The gap stays direct, so the least direct gap has nearly the same slope.", "Its elastic constants didn't settle whether the structure is mechanically stable, and these results are for it with its symmetry kept.", "The remaining notes are on the crystal's structure and ground state.", "The crystal's relaxation moved far from the starting structure."]}, "run_times": {"this_property": ["r²SCAN relaxation in a fixed cell, 7 runs (34 atoms, 108 k-points): from 18 s (4 steps) to 87 s (7 steps) on 16 vCPUs, summing to 5.9 min.", "r²SCAN single point with band energies, 3 runs (34 atoms, 25 k-points, bands at 24 k-points): 19 to 39 s each on 16 vCPUs (Intel Xeon), summing to 97 s.", "Together these used 2.0 vCPU-hours."]}}